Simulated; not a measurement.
{"formula": "Sr5P8", "space_group": "C2/m", "property": "lattice thermal conductivity", "of": {"temperature_K": 600}, "method": {"name": "the phonons' Boltzmann equation with three-phonon, four-phonon and isotope scattering, and wave-like tunnelling between branches, on forces from r²SCAN+rVV10", "program": "The DFT code, phono3py 4.13 and FourPhonon 1.3, with our own scripts for the force constants", "known_error": "In our test of r²SCAN near 300 K on 44 crystals that are bonded in three dimensions, it lay typically 13% above single crystals' measured values and 50% above polycrystals', and one in ten was off by a factor of 2."}, "notes": ["The conductivity is a mean over directions, for the perfect lattice as it is at 0 K, whether or not that survives to this temperature.", "The force constants were fitted to the forces in 108 randomly displaced supercells, with Born charges found by perturbation theory with r²SCAN.", "The strongest bonds set the cubic forces' share, which says little of a loosely held atom.", "The carriers' medians are weighted by the heat that each mode carries, and that of the free path needn't be the product of the other two. These medians follow whichever modes still carry the heat, so more scattering can raise them.", "Branches are counted from the lowest at each wavevector.", "The phonons' mesh has 630 wavevectors, and a listed mode's share of the heat is that of all its equivalent wavevectors together. The modes nearest Γ also stand for the longer waves that the mesh misses, so their shares, and those of the lowest frequencies, depend on the mesh.", "Tunnelling between branches is in the conductivity, and is left out of the shares of the heat and of the medians.", "An element's sites are numbered in the order in which the structure lists them.", "Wavevectors q are in the reciprocal axes of the conventional cell.", "The remaining notes are on the crystal's structure and ground state.", "The gap in r²SCAN+rVV10 is typically 20 to 30% too narrow, by our tests."], "values": {"conductivity_W_per_m_K": 1.5, "conductivity_by_axis_W_per_m_K": {"a": 1.5, "b": 1.5, "c": 1.6}, "isotopically_pure_conductivity_W_per_m_K": 1.5, "conductivity_in_100_nm_grains_W_per_m_K": 1.2, "conductivity_by_axis_within_one_100_nm_grain_W_per_m_K": {"a": 1.2, "b": 1.1, "c": 1.2}, "frequency_below_which_heat_is_carried_in_100_nm_grains_cm-1": {"50%": 66, "90%": 131}, "percent_of_heat_by_the_lowest_three_branches_in_100_nm_grains": 53, "lattice_thermal_diffusivity_mm2_per_s": 0.96, "isochoric_heat_capacity_MJ_per_m3_K": 1.58, "heat_carriers": {"median_free_path_nm": 14, "median_speed_km_per_s": 2.6, "median_lifetime_ps": 4.9, "percent_of_heat_capacity_that_carries_half_the_heat": 0.78}, "frequency_below_which_heat_is_carried_cm-1": {"50%": 58, "90%": 122}, "percent_of_heat_by_frequency_cm-1": {"0 to 20": 6, "20 to 40": 32, "40 to 60": 15, "60 to 80": 20, "80 to 100": 9, "100 to 120": 8, "120 to 140": 4, "140 to 160": 1, "over 160": 5}, "percent_of_heat_by_branch": {"1": 19, "2": 20, "3": 24, "4": 10, "5": 3, "6": 2, "7 to 39": 22}, "modes_that_carry_the_most_heat": [{"branch": 3, "at": "q = (0, 0, 1/7)", "equivalent_wavevectors": 2, "frequency_cm-1": 33, "speed_km_per_s": 5.1, "lifetime_ps": 30, "percent_of_heat": 4.8}, {"branch": 3, "at": "q = (1/9, 0, 0)", "equivalent_wavevectors": 2, "frequency_cm-1": 28, "speed_km_per_s": 5.1, "lifetime_ps": 35, "percent_of_heat": 4.6}, {"branch": 1, "at": "q = (1/9, 1/5, 0)", "equivalent_wavevectors": 4, "frequency_cm-1": 22, "speed_km_per_s": 2.8, "lifetime_ps": 51, "percent_of_heat": 3.6}, {"branch": 3, "at": "q = (0, 1/5, 0)", "equivalent_wavevectors": 2, "frequency_cm-1": 29, "speed_km_per_s": 5.4, "lifetime_ps": 19, "percent_of_heat": 2.9}, {"branch": 1, "at": "q = (0, 1/5, 0)", "equivalent_wavevectors": 2, "frequency_cm-1": 14, "speed_km_per_s": 2.6, "lifetime_ps": 78, "percent_of_heat": 2.8}, {"branch": 1, "at": "q = (0, 1/5, 1/7)", "equivalent_wavevectors": 4, "frequency_cm-1": 24, "speed_km_per_s": 2.9, "lifetime_ps": 29, "percent_of_heat": 2.3}, {"branch": 1, "at": "q = (1/9, 0, −1/7)", "equivalent_wavevectors": 2, "frequency_cm-1": 18, "speed_km_per_s": 2.5, "lifetime_ps": 56, "percent_of_heat": 2.1}, {"branch": 2, "at": "q = (1/9, 0, −1/7)", "equivalent_wavevectors": 2, "frequency_cm-1": 21, "speed_km_per_s": 2.9, "lifetime_ps": 40, "percent_of_heat": 2.0}], "heat_capacity_weighted_anharmonic_linewidth_percent_of_frequency": 3.9, "that_linewidth_without_four_phonon_scattering_percent": 2.6, "cubic_forces_at_classical_thermal_displacements_percent_of_harmonic": 26, "four_phonon_percent_of_heat_carrying_phonons_scattering": 15, "tunnelling_percent_of_conductivity": 13}, "structure": {"cell": {"a": 7.219, "b": 12.406, "c": 7.826, "beta": 108.19}, "sites": [["Sr", "2a", 0, 0, 0], ["Sr", "4g", 0, 0.3234, 0], ["Sr", "4h", 0, 0.1651, 0.5], ["P", "4i", 0.2891, 0, 0.7391], ["P", "4i", 0.4481, 0, 0.3393], ["P", "8j", 0.2245, 0.3527, 0.7352]], "relaxed_in": "r²SCAN+rVV10", "starting_structure": "a calculated one, made by putting other elements into a structure from the Materials Project or the Crystallography Open Database and relaxing it with the learned potential PET-OMat"}, "ground_state": {"method": "r²SCAN+rVV10", "program": "dft", "energy_above_hull_meV_per_atom": 5, "magnetic_order": "none"}, "notes_on_the_results": {"notes": ["The conductivity would be 23% higher without four-phonon scattering, and unchanged in the relaxation-time approximation.", "Our own correction for the longest sound waves, which phono3py's mesh samples poorly, gives 12% of the conductivity.", "The grains' walls are taken to scatter every phonon. The conductivity in grains includes 0.20 W/(m K) of tunnelling, which was calculated again with the walls' scattering added to the modes' widths. The values by axis within one grain include tunnelling.", "Tunnelling isn't calculated again for the mean values without four-phonon scattering and with one isotope of each element, but is held at 0.20 W/(m K).", "By the fitted force constants, the lowest optical mode at Γ is 50 cm⁻¹, with 92% of its kinetic energy on Sr (78% on Sr1); and the lowest mode of the waves that double the cell, at q = (0, 0, 1/2), is 43 cm⁻¹, with 99% of its kinetic energy on Sr (80% on Sr1 and 19% on Sr2). A mode can be low because its atoms are heavy, so these shares needn't show which atom is held most loosely.", "A separate calculation of its harmonic spectrum, by frozen waves, found no imaginary mode at its own wavevectors."]}, "run_times": {"this_property": ["Drawing of randomly displaced supercells: 2 s on 4 vCPUs (Intel Xeon).", "r²SCAN+rVV10 single point, 60 runs: from 14 s (39 atoms, 2×2×2 k-mesh) to 1.9 min (65 atoms, 9 k-points) on 4 vCPUs, summing to 37 min.", "r²SCAN+rVV10 single point, 36 runs: from 5 s (39 atoms, 2×2×2 k-mesh) to 24 s (65 atoms, 12 k-points) on 16 vCPUs, summing to 7.5 min.", "r²SCAN+rVV10 single point, 16 runs: from 3 s (65 atoms, 4 k-points) to 3 s (65 atoms, 6 k-points) on one H100 GPU, summing to 50 s.", "r²SCAN DFPT permittivity and Born charges with their ground state (13 atoms, 84 k-points, further k-points of its own for the field's response): 5 s on one H100 GPU.", "phono3py and FourPhonon, phonon Boltzmann transport with three-phonon scattering and randomly sampled four-phonon processes, after a fit of force constants to given forces (13 atoms, 630 three-phonon q-points): 6.7 min on 16 vCPUs (AMD EPYC).", "Together these used 6.3 vCPU-hours and 56 s of an H100."]}}